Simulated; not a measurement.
{"property": "binding energies and charge levels of a defect pair", "host": "monoclinic ZrO₂", "formula": "ZrO2", "space_group": "P2_1/c", "defect": "N on a site of O next to Ta on a site of Zr", "symbol": "N_O–Ta_Zr", "method": "The defects' values and the gaps are calculated by DFT, and not measured. The main ones are the hybrid HSE06's, with PBE0's and r²SCAN's beside them where those were obtained. The program is the DFT code, a plane-wave PAW code, at 420 eV, with one mean-value k-point in each supercell. In every functional the cell is held at r²SCAN's lattice, and the host's sites and the distances between them are r²SCAN's. At each charge r²SCAN relaxed many starts in the small cell (sites, bonds made or broken, spins and random moves), and the best of those in the main cell. HSE06 then relaxed the best few at the charges that might be stable, with further starts where a carrier might settle on one atom. PBE0, whose gap is wider, relaxed HSE06's lowest states again. Charged cells have Kumagai and Oba's correction (Phys. Rev. B 89, 195205), by our own code, with the static permittivity. Band edges are the perfect crystal's in the same functional, a hybrid's from a coarse mesh plus r²SCAN's change to a fine one, and they aren't shifted to the measured gap. As a check of the size, r²SCAN's lowest structures were relaxed again in the large cell. There is no spin–orbit coupling, dispersion term or vibrational energy. Each run's spin is collinear and fixed. Open shells with no net spin were tried only on dangling bonds in a covalent crystal, or where some moments had turned over by themselves. Holes on separate anions were mostly tried only with parallel spins, so their net spin is undecided.", "known_error": "Against 60 measured levels of pairs, most of them in Si and none a deep one in an oxide, this method's HSE06 missed by 0.09 eV on average and by at most 0.42, so close levels or spins may be in the wrong order, and 14 of the 60 came out metastable or at or beyond a band's edge. Against 18 measured binding energies HSE06 missed by 0.21 eV on average and by at most 0.74, nearly always binding too strongly. Other functionals' values weren't checked against measurements. Levels in wide-gap oxides and nitrides are probably less sure, since they move with the share of exact exchange. The large cell moved about 95% of r²SCAN's levels and bindings by 0.09 eV or less, though it tends to move a layered host's further. Searching 61 defects again, with three times the random moves, found a lower state in HSE06 for 5 of them, by 0.2 to 0.5 eV, and at 7 of 183 stable charges.", "definitions": "The two parts are nearest neighbours of their kinds of site, and an interstitial lies beside its partner or on an atom beside it. A binding energy is the separate parts' energy less the pair's, so it's positive where they attract. At a fixed charge the parts share it in the cheapest way that their counted states allow, which may leave a hole (h⁺) or an electron (e⁻) to the crystal. At a given Fermi level each has its own stable charge, and electrons come and go at that level. A neutral defect is the lowest of its neutral state and its charged ones with their carriers given to the crystal, at the band's edge or self-trapped. Each charge has the lowest sites, shape and spin that were found for it, so a level may join states on unlike sites. Levels are thermodynamic. Stable charges, structures and unlabelled values are HSE06's. A level at or just beyond an edge is of a localised state, and may lie inside the real gap, above all where HSE06's is too narrow. Another functional's values are for the same charges, from its own valence band, and may lie outside its own gap. They're left out where no such state was obtained in it, or its lowest isn't counted. A state isn't counted if a carrier has over 30% of its weight spread on the far half of the atoms, so shallow, hydrogen-like levels are missing, and such a donor or acceptor shows as charged across the gap. Nor is one in which the host breaks down at an extreme charge, by joining its anions with more holes than the parts bring or by further atoms leaving their sites, though most that have a milder charge's shape do count, as do most pairs with v_O at +2. Such states weren't searched in full. A state's energy is its cell's less the perfect cell's, with its electrons exchanged at the valence band's top and no reservoir for its atoms. Its nearest atoms are in Å from its middle. An atom's moment is the spin in its share of the cell, which can be a neighbour's dangling bond's. A small v is a vacancy.", "notes_with_values_in_HSE06_unless_they_name_another_method": ["Some of these results are doubtful; see the notes after them."], "band_gap_eV": {"HSE06": 5.21, "PBE0": 5.97, "r2SCAN": 4.16}, "binding_energies": {"at_fixed_charge": [{"reaction": "N_O(+5) + Ta_Zr(+1) + 2 h⁺ → N_O–Ta_Zr(+8)", "doubt": "Undecided, since in HSE06 it would move by -0.7 eV with the rearranged states that aren't counted.", "binding_eV": {"HSE06": -0.92}}, {"reaction": "N_O(+5) + Ta_Zr(+1) → N_O–Ta_Zr(+6)", "binding_eV": {"HSE06": -1.12, "PBE0": -1.12, "r2SCAN": -1.09, "r2SCAN_in_the_large_cell": -1.13}}, {"reaction": "N_O(+4) + Ta_Zr(+1) → N_O–Ta_Zr(+5)", "binding_eV": {"HSE06": -0.72, "PBE0": -0.73, "r2SCAN": -0.74, "r2SCAN_in_the_large_cell": -0.77}}, {"reaction": "N_O(+2) + Ta_Zr(+1) → N_O–Ta_Zr(+3)", "binding_eV": {"HSE06": -0.22, "PBE0": -0.22, "r2SCAN": -0.22, "r2SCAN_in_the_large_cell": -0.23}}, {"reaction": "N_O(-1) + Ta_Zr(+1) → N_O–Ta_Zr(0)", "binding_eV": {"HSE06": 0.5, "PBE0": 0.5, "r2SCAN": 0.49, "r2SCAN_in_the_large_cell": 0.5}}, {"reaction": "N_O(-1) + Ta_Zr(0) → N_O–Ta_Zr(-1)", "binding_eV": {"HSE06": 0.14, "PBE0": 0.14, "r2SCAN": 0.17, "r2SCAN_in_the_large_cell": 0.17}}], "by_fermi_level_in_HSE06": [{"fermi_level": "the host's own trapped hole's", "reaction": "N_O(+5) + Ta_Zr(+1) → N_O–Ta_Zr(+8) + 2 e⁻", "doubt": "Undecided, since in HSE06 it would move by -0.7 eV with the rearranged states that aren't counted.", "binding_eV": {"HSE06": -0.92}}, {"fermi_level": "mid-gap", "reaction": "N_O(-1) + Ta_Zr(+1) → N_O–Ta_Zr(0)", "binding_eV": {"HSE06": 0.5}}, {"fermi_level": "the conduction band's bottom", "reaction": "N_O(-1) + Ta_Zr(0) → N_O–Ta_Zr(-1)", "binding_eV": {"HSE06": 0.14}}], "between_neutral_defects_in_HSE06": {"binding_eV": {"HSE06": 3.55}, "with_their_carriers_in_the_crystal": []}, "further_apart_in_r2SCAN": {"charge": 0, "about": "Some pairings beyond nearest neighbours, on the nearest pair's kinds of site, each relaxed once at its spin, with no search. A negative energy means that it's bound more strongly.", "pairings": [{"sites_apart_Å": 3.88, "energy_above_the_nearest_pair_eV": {"r2SCAN": 0.32}}, {"sites_apart_Å": 4.05, "energy_above_the_nearest_pair_eV": {"r2SCAN": 0.33}}, {"sites_apart_Å": 4.27, "energy_above_the_nearest_pair_eV": {"r2SCAN": 0.33}}, {"sites_apart_Å": 4.4, "energy_above_the_nearest_pair_eV": {"r2SCAN": 0.34}}, {"sites_apart_Å": 4.47, "energy_above_the_nearest_pair_eV": {"r2SCAN": 0.32}}, {"sites_apart_Å": 4.52, "energy_above_the_nearest_pair_eV": {"r2SCAN": 0.26}}, {"sites_apart_Å": 4.63, "energy_above_the_nearest_pair_eV": {"r2SCAN": 0.33}}, {"sites_apart_Å": 4.94, "energy_above_the_nearest_pair_eV": {"r2SCAN": 0.35}}]}}, "stable_charges_in_HSE06": [8, 6, 5, 3, 0, -1], "charge_transition_levels": [{"transition": "(+8/+6)", "above_valence_band_eV": {"HSE06": 0.27, "PBE0": 0.65, "r2SCAN": -0.63, "r2SCAN_in_the_large_cell": -0.59}, "below_conduction_band_in_HSE06_eV": 4.93}, {"transition": "(+6/+5)", "above_valence_band_eV": {"HSE06": 0.46, "PBE0": 0.83, "r2SCAN": -0.23, "r2SCAN_in_the_large_cell": -0.24}, "below_conduction_band_in_HSE06_eV": 4.75}, {"transition": "(+5/+3)", "above_valence_band_eV": {"HSE06": 1.23, "PBE0": 1.6, "r2SCAN": 0.41, "r2SCAN_in_the_large_cell": 0.39}, "below_conduction_band_in_HSE06_eV": 3.98}, {"transition": "(+3/0)", "above_valence_band_eV": {"HSE06": 1.57, "PBE0": 1.96, "r2SCAN": 0.82, "r2SCAN_in_the_large_cell": 0.82}, "below_conduction_band_in_HSE06_eV": 3.63}, {"transition": "(0/-1)", "above_valence_band_eV": {"HSE06": 4.92, "PBE0": 5.32, "r2SCAN": 4.19, "r2SCAN_in_the_large_cell": 4.2}, "below_conduction_band_in_HSE06_eV": 0.29}], "levels_of_metastable_charges_between": [{"transition": "(+8/+7)", "above_valence_band_eV": {"HSE06": 0.34, "r2SCAN": -0.39}, "below_conduction_band_in_HSE06_eV": 4.86}, {"transition": "(+7/+6)", "above_valence_band_eV": {"HSE06": 0.2, "r2SCAN": -0.87}, "below_conduction_band_in_HSE06_eV": 5.0}, {"transition": "(+5/+4)", "above_valence_band_eV": {"HSE06": 1.39, "r2SCAN": 0.63}, "below_conduction_band_in_HSE06_eV": 3.82}, {"transition": "(+4/+3)", "above_valence_band_eV": {"HSE06": 1.07, "r2SCAN": 0.19}, "below_conduction_band_in_HSE06_eV": 4.14}, {"transition": "(+3/+2)", "above_valence_band_eV": {"HSE06": 1.75, "r2SCAN": 1.07}, "below_conduction_band_in_HSE06_eV": 3.46}, {"transition": "(+2/+1)", "above_valence_band_eV": {"HSE06": 1.68, "r2SCAN": 0.76}, "below_conduction_band_in_HSE06_eV": 3.52}, {"transition": "(+1/0)", "above_valence_band_eV": {"HSE06": 1.29, "r2SCAN": 0.64}, "below_conduction_band_in_HSE06_eV": 3.92}], "parts_alone": {"N_O": {"stable_charges_in_HSE06": [5, 4, 2, -1], "charge_transition_levels": [{"transition": "(+5/+4)", "above_valence_band_eV": {"HSE06": 0.85, "PBE0": 1.22, "r2SCAN": 0.12, "r2SCAN_in_the_large_cell": 0.12}, "below_conduction_band_in_HSE06_eV": 4.36}, {"transition": "(+4/+2)", "above_valence_band_eV": {"HSE06": 1.48, "PBE0": 1.86, "r2SCAN": 0.67, "r2SCAN_in_the_large_cell": 0.66}, "below_conduction_band_in_HSE06_eV": 3.73}, {"transition": "(+2/-1)", "above_valence_band_eV": {"HSE06": 1.81, "PBE0": 2.2, "r2SCAN": 1.06, "r2SCAN_in_the_large_cell": 1.06}, "below_conduction_band_in_HSE06_eV": 3.4}], "levels_of_metastable_charges_between": [{"transition": "(+4/+3)", "above_valence_band_eV": {"HSE06": 1.65, "PBE0": 2.02, "r2SCAN": 0.79, "r2SCAN_in_the_large_cell": 0.78}, "below_conduction_band_in_HSE06_eV": 3.56}, {"transition": "(+3/+2)", "above_valence_band_eV": {"HSE06": 1.32, "PBE0": 1.7, "r2SCAN": 0.56, "r2SCAN_in_the_large_cell": 0.54}, "below_conduction_band_in_HSE06_eV": 3.89}, {"transition": "(+2/+1)", "above_valence_band_eV": {"HSE06": 1.93, "PBE0": 2.33, "r2SCAN": 1.24, "r2SCAN_in_the_large_cell": 1.23}, "below_conduction_band_in_HSE06_eV": 3.27}, {"transition": "(+1/0)", "above_valence_band_eV": {"HSE06": 1.98, "PBE0": 2.35, "r2SCAN": 1.06, "r2SCAN_in_the_large_cell": 1.08}, "below_conduction_band_in_HSE06_eV": 3.22}, {"transition": "(0/-1)", "above_valence_band_eV": {"HSE06": 1.52, "PBE0": 1.91, "r2SCAN": 0.86, "r2SCAN_in_the_large_cell": 0.87}, "below_conduction_band_in_HSE06_eV": 3.69}]}, "Ta_Zr": {"stable_charges_in_HSE06": [1, 0], "charge_transition_levels": [{"transition": "(+1/0)", "above_valence_band_eV": {"HSE06": 4.57, "PBE0": 4.96, "r2SCAN": 3.87, "r2SCAN_in_the_large_cell": 3.87}, "below_conduction_band_in_HSE06_eV": 0.64}]}}, "states": [{"method": "HSE06", "charge": 8, "stable_for_fermi_levels_eV": [0.0, 0.27], "net_spin_μB": 0, "structure": "One N lies between the sites, with 3 O at 1.22 to 1.25 Å and 1 Zr at 2.70 Å. One Ta lies between the sites, with 6 O at 1.90 to 2.16 Å. A 7-fold site of Zr is empty, 2.05 Å from the N and 1.52 Å from the Ta. A 4-fold site of O is empty, 2.58 Å from the N and 3.56 Å from the Ta. The two empty sites are 2.17 Å apart. Those two atoms are 3.31 Å apart. Of the host's other atoms, these have drawn apart: Zr–O from 2.26 to 3.04 Å, Zr–O from 2.16 to 3.03 Å and O–Zr from 2.15 to 2.83 Å.", "energy_eV": {"HSE06": -5568.747}, "of_which_Kumagai_Oba_correction_eV": 4.789, "nearest_atoms": ["N -0.30 -0.61 -1.55", "Ta -0.98 -0.32 1.68", "O 0.73 -0.90 -0.96", "O -0.78 0.53 -1.52", "O -0.96 -1.49 -2.15", "O -1.38 1.42 1.04", "O -1.95 -1.07 0.17", "O 0.48 -1.61 1.79", "O -1.62 0.45 3.42", "O -2.10 -1.78 2.57", "O 0.78 0.87 2.10", "O 1.08 3.26 -0.78", "Zr 2.17 2.60 0.98", "O 1.77 0.95 -3.04", "Zr 2.82 -0.53 -1.95", "Zr 0.32 2.37 -2.48", "Zr -2.99 -0.42 -1.69", "O 1.43 -1.67 -3.40", "O 3.10 -1.21 -0.04", "O 3.69 1.30 1.22", "Zr 0.46 -3.34 -2.36", "O 4.24 0.68 -1.41", "Zr -0.54 2.29 3.10"], "next_state_found": {"method": "HSE06", "higher_by_eV": {"HSE06": 0.37}, "net_spin_μB": 0, "structure": "One O lies between the sites, with 1 N at 1.22 Å, 3 O at 2.14 to 2.64 Å and 1 Zr at 2.48 Å. One N lies between the sites, with 3 O at 1.22 to 1.26 Å, 1 Ta at 2.77 Å and 1 Zr at 2.83 Å. One Ta lies between the sites, with 6 O at 1.85 to 2.25 Å and 1 N at 2.77 Å. A 7-fold site of Zr is empty, 1.39 Å from the O, 1.28 Å from the N and 1.61 Å from the Ta. A 4-fold site of O is empty, 1.79 Å from the O, 2.03 Å from the N and 3.52 Å from the Ta. A 4-fold site of O is empty, 1.09 Å from the O, 2.08 Å from the N and 3.55 Å from the Ta. Of the host's other atoms, these have drawn apart: Zr–O from 2.05 to 3.22 Å."}}, {"method": "HSE06", "charge": 7, "stable_for_fermi_levels_eV": null, "net_spin_μB": 1, "structure": "One N lies between the sites, with 3 O at 1.29 to 1.32 Å and 2 Zr at 2.71 to 2.75 Å. One Ta lies between the sites, with 6 O at 1.90 to 2.18 Å. A 4-fold site of O is empty, 2.68 Å from the N and 3.53 Å from the Ta. A 7-fold site of Zr is empty, 2.33 Å from the N and 1.49 Å from the Ta. The two empty sites are 2.17 Å apart. Those two atoms are 3.58 Å apart. Of the host's other atoms, these have drawn apart: Zr–O from 2.26 to 2.96 Å and Zr–O from 2.16 to 2.83 Å. Its largest moments, in μB, are 0.49 on N, 0.17 on O, 0.15 on O and 0.13 on O.", "energy_eV": {"HSE06": -5568.404}, "of_which_Kumagai_Oba_correction_eV": 3.575}, {"method": "HSE06", "charge": 6, "stable_for_fermi_levels_eV": [0.27, 0.46], "net_spin_μB": 0, "structure": "One N lies between the sites, with 2 O at 1.24 Å and 3 Zr at 2.35 to 2.95 Å. One Ta lies on a 7-fold site of Zr, with 6 O at 1.90 to 2.20 Å. A 3-fold site of O is empty, 2.28 Å from the N and 2.33 Å from the Ta. Those two atoms are 3.57 Å apart.", "energy_eV": {"HSE06": -5568.2}, "of_which_Kumagai_Oba_correction_eV": 2.828, "nearest_atoms": ["N -0.45 1.73 -0.43", "Ta 0.63 -1.23 1.25", "O -0.70 2.21 -1.55", "O -0.87 2.44 0.50", "O -0.95 -2.08 0.61", "O 1.21 -2.57 2.50", "O -0.60 0.17 1.82", "O 1.80 -0.14 0.05", "O 1.70 -0.11 2.72", "O 1.64 -2.69 -0.06", "Zr -2.08 -1.67 -1.16", "Zr 1.40 1.04 -1.69", "O 1.79 2.51 -0.17", "O 0.18 0.24 -3.08", "O -0.67 -2.94 -1.88", "Zr -2.09 3.94 -1.12", "O -2.53 -0.09 -2.47", "Zr -2.49 1.30 1.66", "O -0.24 4.68 -0.72", "O -2.99 -0.07 0.13", "O -3.33 2.54 -0.04"], "next_state_found": {"method": "HSE06", "higher_by_eV": {"HSE06": 0.07}, "net_spin_μB": 0, "structure": "One O lies between the sites, with 1 N at 1.24 Å, 4 O at 2.14 to 2.68 Å, 1 Ta at 2.32 Å and 1 Zr at 2.49 Å. One N lies between the sites, with 2 O at 1.22 to 1.24 Å and 1 Zr at 2.25 Å. One Ta lies 0.31 Å from a 7-fold site of Zr, with 7 O at 1.93 to 2.32 Å. A 3-fold site of O is empty, 2.01 Å from the O, 1.46 Å from the N and 3.99 Å from the Ta. A 3-fold site of O is empty, 1.05 Å from the O, 2.27 Å from the N and 2.38 Å from the Ta. The two empty sites are 2.80 Å apart. Of the host's other atoms, these have drawn apart: Zr–O from 2.16 to 2.81 Å."}}, {"method": "HSE06", "charge": 5, "stable_for_fermi_levels_eV": [0.46, 1.23], "net_spin_μB": 1, "structure": "One N lies between the sites, with 2 O at 1.33 to 1.34 Å and 3 Zr at 2.30 to 2.78 Å. One Ta lies on a 7-fold site of Zr, with 6 O at 1.91 to 2.20 Å. A 3-fold site of O is empty, 2.15 Å from the N and 2.33 Å from the Ta. Those two atoms are 3.52 Å apart. Its largest moments, in μB, are 0.59 on N, 0.16 on O and 0.14 on O.", "energy_eV": {"HSE06": -5567.743}, "of_which_Kumagai_Oba_correction_eV": 1.961, "nearest_atoms": ["N -0.57 1.62 -0.47", "Ta 0.68 -1.17 1.27", "O -0.80 2.51 0.50", "O -0.61 2.27 -1.65", "O -0.90 -2.03 0.63", "O 1.27 -2.52 2.51", "O -0.55 0.21 1.86", "O 1.84 -0.07 0.08", "O 1.76 -0.07 2.74", "O 1.69 -2.62 -0.04", "Zr -2.02 -1.62 -1.14", "Zr 1.36 1.15 -1.64", "O 0.22 0.27 -3.10", "O 1.87 2.58 -0.14", "O -0.62 -2.90 -1.85", "Zr -1.99 3.92 -1.11", "Zr -2.38 1.37 1.62", "O -2.50 -0.05 -2.44", "O -3.31 2.58 -0.04", "O -2.97 -0.04 0.15"], "next_state_found": {"method": "HSE06", "higher_by_eV": {"HSE06": 0.25}, "net_spin_μB": 1, "structure": "One N lies between the sites, with 2 O at 1.34 Å, 2 Zr at 2.30 to 2.80 Å and 1 Ta at 2.80 Å. One Ta lies on a 7-fold site of Zr, with 7 O at 1.98 to 2.21 Å and 1 N at 2.80 Å. A 3-fold site of O is empty, 2.11 Å from the N and 3.80 Å from the Ta. Those two atoms are 2.80 Å apart. Its largest moments, in μB, are 0.60 on N, 0.16 on O and 0.13 on O."}}, {"method": "HSE06", "charge": 4, "stable_for_fermi_levels_eV": null, "net_spin_μB": 0, "structure": "One N lies 0.96 Å from a 3-fold site of O, with 2 O at 1.44 Å, 2 Zr at 2.12 to 2.86 Å and 1 Ta at 2.33 Å. One Ta lies on a 7-fold site of Zr, with 6 O at 1.93 to 2.18 Å and 1 N at 2.33 Å. Those two atoms are 2.33 Å apart. Of the host's other atoms, these have drawn apart: Zr–O from 2.05 to 2.77 Å.", "energy_eV": {"HSE06": -5566.354}, "of_which_Kumagai_Oba_correction_eV": 1.24}, {"method": "HSE06", "charge": 3, "stable_for_fermi_levels_eV": [1.23, 1.57], "net_spin_μB": 1, "structure": "One Ta lies on a 7-fold site of Zr, with 6 O at 1.95 to 2.21 Å and 1 N at 2.19 Å. One N lies 0.79 Å from a 3-fold site of O, with 1 O at 1.37 Å, 1 Zr at 2.18 Å and 1 Ta at 2.19 Å. Those two atoms are 2.19 Å apart. Its largest moments, in μB, are 0.76 on N and 0.14 on O.", "energy_eV": {"HSE06": -5565.287}, "of_which_Kumagai_Oba_correction_eV": 0.717, "nearest_atoms": ["Ta 0.88 -0.62 -0.20", "N -0.88 0.62 0.20", "O -1.08 0.95 1.51", "O -0.39 -1.95 0.43", "O 2.28 -1.64 -1.23", "O 1.49 0.87 1.06", "O 1.88 -1.58 1.32", "O -0.04 -1.07 -1.97", "Zr -2.32 2.26 0.09", "O 1.77 0.95 -1.47", "O -0.51 3.20 0.46", "O -3.15 1.05 -1.51", "O -3.67 0.98 1.15"], "next_state_found": {"method": "HSE06", "higher_by_eV": {"HSE06": 0.07}, "net_spin_μB": 1, "structure": "One Ta lies on a 7-fold site of Zr, with 6 O at 1.95 to 2.28 Å and 1 N at 2.08 Å. One N lies 0.92 Å from a 3-fold site of O, with 1 O at 1.36 Å, 1 Ta at 2.08 Å and 1 Zr at 2.34 Å. Those two atoms are 2.08 Å apart. Its largest moments, in μB, are 0.76 on N and 0.13 on O."}}, {"method": "HSE06", "charge": 2, "stable_for_fermi_levels_eV": null, "net_spin_μB": 0, "structure": "One N lies 0.46 Å from a 3-fold site of O, with 1 O at 1.47 Å, 1 Ta at 2.13 Å and 2 Zr at 2.17 to 2.18 Å. One Ta lies on a 7-fold site of Zr, with 6 O at 1.97 to 2.10 Å and 1 N at 2.13 Å. Those two atoms are 2.13 Å apart. Of the host's other atoms, these have drawn apart: Zr–O from 2.16 to 3.15 Å.", "energy_eV": {"HSE06": -5563.536}, "of_which_Kumagai_Oba_correction_eV": 0.321}, {"method": "HSE06", "charge": 1, "stable_for_fermi_levels_eV": null, "net_spin_μB": 1, "structure": "One Ta lies on a 7-fold site of Zr, with 6 O at 1.93 to 2.20 Å and 1 N at 2.03 Å. One N lies on a 3-fold site of O, with 1 Ta at 2.03 Å, 2 Zr at 2.17 to 2.25 Å and 6 O at 2.55 to 2.81 Å. Those two atoms are 2.03 Å apart. Its largest moments, in μB, are 0.84 on N.", "energy_eV": {"HSE06": -5561.851}, "of_which_Kumagai_Oba_correction_eV": 0.086}, {"method": "HSE06", "charge": 0, "stable_for_fermi_levels_eV": [1.57, 4.92], "net_spin_μB": 0, "structure": "One N lies on a 4-fold site of O, with 1 Ta at 1.98 Å, 3 Zr at 2.17 to 2.30 Å and 4 O at 2.56 to 2.73 Å. One Ta lies on a 7-fold site of Zr, with 1 N at 1.98 Å and 6 O at 1.98 to 2.23 Å. Those two atoms are 1.98 Å apart.", "energy_eV": {"HSE06": -5560.565}, "of_which_Kumagai_Oba_correction_eV": 0, "nearest_atoms": ["N -0.30 -0.69 -0.65", "Ta 0.30 0.69 0.65", "O 1.49 2.11 -0.02", "O 1.97 -0.37 0.99", "O -1.18 1.78 1.61", "O 1.07 1.36 2.57", "Zr -1.88 -1.86 0.28", "O -0.74 -0.80 1.95", "O -0.80 1.81 -0.93", "Zr -1.46 0.27 -2.32", "Zr 0.74 -2.30 -1.90", "O -2.68 -1.22 -1.61", "O 0.09 -0.85 -3.35", "O -0.80 -3.47 -0.94", "O 2.49 -1.23 -1.62"], "next_state_found": {"method": "HSE06", "higher_by_eV": {"HSE06": 0.08}, "net_spin_μB": 0, "structure": "One N lies on a 4-fold site of O, with 1 Ta at 2.07 Å, 3 Zr at 2.14 to 2.24 Å and 4 O at 2.50 to 2.75 Å. One Ta lies on a 7-fold site of Zr, with 6 O at 1.97 to 2.25 Å and 1 N at 2.07 Å. Those two atoms are 2.06 Å apart."}}, {"method": "HSE06", "charge": -1, "stable_for_fermi_levels_eV": [4.92, 5.21], "net_spin_μB": 1, "structure": "One Ta lies on a 7-fold site of Zr, with 6 O at 2.06 to 2.25 Å and 1 N at 2.11 Å. One N lies on a 4-fold site of O, with 1 Ta at 2.11 Å, 3 Zr at 2.12 to 2.19 Å and 5 O at 2.63 to 2.73 Å. Those two atoms are 2.11 Å apart. Its largest moments, in μB, are 0.57 on Ta.", "energy_eV": {"HSE06": -5555.645}, "of_which_Kumagai_Oba_correction_eV": 0.067, "nearest_atoms": ["Ta 0.48 -0.73 -0.58", "N -0.48 0.73 0.58", "O 2.22 0.34 -0.34", "O 1.71 -2.27 -1.34", "O -0.99 -1.94 0.34", "O 1.31 -1.46 1.23", "Zr 0.12 2.23 1.97", "O 0.00 0.70 -2.09", "Zr -2.07 -0.32 1.56", "Zr -1.60 1.74 -1.01", "O -0.58 -1.82 -2.25", "O -2.94 0.34 -0.29", "O -1.00 3.34 0.35", "O -0.99 0.70 3.26", "O 1.87 1.14 2.32"]}, {"method": "HSE06", "charge": -2, "stable_for_fermi_levels_eV": null, "net_spin_μB": 0, "structure": "One Ta lies on a 7-fold site of Zr, with 1 N at 2.05 Å and 6 O at 2.08 to 2.27 Å. One N lies on a 4-fold site of O, with 1 Ta at 2.05 Å, 3 Zr at 2.10 to 2.20 Å and 3 O at 2.69 to 2.71 Å. Those two atoms are 2.05 Å apart.", "energy_eV": {"HSE06": -5550.296}, "of_which_Kumagai_Oba_correction_eV": 0.273}], "search": {"charges_tried": [-4, -3, -2, -1, 0, 1, 2, 3, 4, 5, 6, 7, 8], "r2SCAN_relaxations_in_the_small_cell": 811, "r2SCAN_relaxations_in_the_main_cell": 88, "HSE06_relaxations": 51}, "host_crystal": {"lattice": "relaxed in r²SCAN", "primitive_cell_Å": ["5.1540 0.0000 -0.0098", "0.0000 5.2256 0.0000", "-0.8618 0.0000 5.2606"], "atoms_Å": ["Zr 0.9036 0.2201 1.5249", "Zr 3.3885 5.0055 3.7259", "Zr 3.8195 2.8328 1.0956", "Zr 0.4727 2.3927 4.1552", "O -0.1904 3.8812 2.7459", "O 4.4826 1.3444 2.5049", "O 4.0516 1.2684 5.1352", "O 0.2405 3.9572 0.1156", "O 1.6574 0.8734 3.4432", "O 2.6348 4.3522 1.8076", "O 2.2039 3.4861 4.4379", "O 2.0883 1.7394 0.8129"], "static_permittivity_in_r2SCAN_xx_yy_zz": [22.5, 21.0, 16.8], "supercells": {"small": {"atoms": 72, "nearest_image_Å": 9.6}, "main": {"atoms": 144, "nearest_image_Å": 12.5, "matrix": [[-1, -2, -1], [1, -2, 1], [-2, 1, 1]], "k_point": [0.23, -0.23, 0.208]}, "large": {"atoms": 288, "nearest_image_Å": 16}}}, "notes_on_the_results": {"notes_with_values_in_HSE06_unless_they_name_another_method": ["N_O–Ta_Zr(+8) has a charge correction of 4.8 eV, so its energy is less sure.", "N_O–Ta_Zr(+8) fits a point charge poorly, so its correction may be off by 0.4 eV, by a rough estimate.", "N_O–Ta_Zr(+6) has a charge correction of 2.8 eV, so its energy is less sure.", "N_O–Ta_Zr(+6) fits a point charge poorly, so its correction may be off by 0.2 eV, by a rough estimate.", "Ta_Zr(+3) has a state in which atoms of the host have joined or left their sites to take the further holes, which isn't counted. It would lie under the less positive charges for a Fermi level below 0.52 eV.", "In HSE06 the host traps a hole by itself, 0.17 eV from the band's edge, so a further one that a defect holds no more than 0.05 eV deeper isn't counted."]}, "run_times": ["search of many r²SCAN relaxations, four at a time, in the small cell, 16 runs (72 atoms): 732 to 2,000 s each on 16 vCPUs (AMD EPYC).", "r²SCAN relaxation, in the main cell, 97 runs: 39 to 371 s each on 8 vCPUs (AMD EPYC, Intel Xeon).", "HSE06 band edges, in the primitive cell (12 atoms): 15 s on 32 vCPUs (AMD EPYC).", "r²SCAN band edges, in the primitive cell, 2 runs (12 atoms): 4 to 33 s each on 32 vCPUs (AMD EPYC).", "HSE06 relaxation, in the main cell, 52 runs: 6 to 25 s each on one H100.", "HSE06 relaxation, in the main cell, which ended unfinished: 34 s on one H100.", "r²SCAN relaxation, in the large cell, 8 runs: 4 to 11 s each on one H100.", "PBE0 relaxation, in the main cell, 8 runs: 6 to 12 s each on one H100.", "PBE0 band edges, in the primitive cell (12 atoms): 13 s on 32 vCPUs (AMD EPYC)."]}